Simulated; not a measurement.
{"formula": "Na3V5Se10", "space_group": "P1", "property": "relaxed structure and formation energy", "method": {"name": "r²SCAN", "program": "dft", "known_error": "On compounds other than oxides and halides in our tests, it missed measured formation enthalpies by 0.06 eV per atom and volumes by 1.6% on average. Its competing phases and elements may have used any of our builds. Put on one zero, their energies agreed within 0.13 meV per atom in nine of ten, but about one magnetic run in fifty ended in another state."}, "notes": ["A learned potential took the relaxation's first steps, and DFT finished it. No distortion of lower symmetry was looked for, except any that an order of spins or orbitals brings, so the crystal may be unstable against one.", "The hull is built from a list of measured and predicted phases of these elements, in the same method. Most of those were relaxed by a learned potential and then loosely by DFT, which in a few left the potential's cell as it was.", "In our tests the cohesive energies of 22 transition metals missed by 0.4 eV per atom on average, and a compound carries its elements' errors in proportion.", "A label such as Na1 counts that element's sites, in the structure's order.", "The formation energy is relative to bcc Na, bcc V and trigonal Se.", "r²SCAN can choose the wrong magnetic order, or give one to a crystal that really has none."], "caution": "Some of these results are doubtful; see the notes after them.", "values": {"formation_energy_eV_per_atom": -1.064, "energy_above_hull_meV_per_atom": 0, "cohesive_energy_eV_per_atom": 3.95, "band_gap_eV": 0.1, "gap_is_direct": false, "least_direct_gap_eV": 0.22, "density_g_per_cm3": 4.59, "volume_Å3_per_atom": 22.4, "magnetic_order": "ferromagnetic", "kind_of_order_is_decided_in_this_method": false, "net_moment_μB_per_formula_unit": 8.0, "dimensions_of_bonding": 3, "is_polar": true, "nearest_neighbours_Å": {"V–Se": 2.43, "Na–Se": 2.89}, "neighbours": {"Na1, Na2 and Na3": "6 Se at 2.89 to 3.15 Å [distorted NaSe₆ trigonal prism]", "V1": "6 Se at 2.43 to 2.67 Å and 1 V at 3.29 Å [VSe₆ octahedron, angles 81 to 98°]", "V2, V3 and V5": "6 Se at 2.47 to 2.63 Å and 3 V at 3.19 to 3.38 Å [VSe₆ octahedron, angles 82 to 100°]", "V4": "6 Se at 2.48 to 2.66 Å and 2 V at 3.31 and 3.32 Å [VSe₆ octahedron, angles 83 to 97°]", "Se1 and Se2": "3 V at 2.50 to 2.63 Å and 2 Na at 2.89 to 3.01 Å", "Se3, Se4 and Se10": "3 V at 2.52 to 2.62 Å and 2 Na at 2.90 to 3.10 Å", "Se5": "3 V (1 at 2.56, 1 at 2.59 and 1 at 2.67 Å) and 2 Na at 3.03 and 3.12 Å", "Se6 and Se9": "3 V at 2.47 to 2.57 Å and 2 Na at 2.90 to 3.15 Å", "Se7": "3 V (1 at 2.47, 1 at 2.48 and 1 at 2.50 Å) and 1 Na at 3.02 Å", "Se8": "3 V (1 at 2.43, 1 at 2.54 and 1 at 2.66 Å) and 1 Na at 3.02 Å"}, "shortest_distances_of_other_pairs_Å": {"Na–V": 3.56, "Na–Na": 3.77}, "lowest_mixture_of_other_formulas": [{"formula": "NaV2Se4", "space_group": "C2/m", "share_of_atoms": 0.778, "formation_energy_eV_per_atom": -1.039, "structure_is_from": "Alexandria"}, {"formula": "NaVSe2", "space_group": "C2/m", "share_of_atoms": 0.222, "formation_energy_eV_per_atom": -1.151, "structure_is_by_analogy": true}], "energy_above_that_mixture_meV_per_atom": 0}, "measured": ["Measured on Na0.6VSe2 (alloy, type I, Na0.55TiS2 type, R3m): density 4.76 g/cm³ (300 K, X-ray density, X-ray diffraction)."], "structure": {"cell": {"a": 6.215, "b": 8.407, "c": 8.951, "alpha": 114.18, "beta": 96.58, "gamma": 103.42}, "sites": [["Na", "1a", 0, 0, 0], ["Na", "1a", 0.1363, 0.6211, 0.6315], ["Na", "1a", 0.5145, 0.377, 0.3885], ["V", "1a", 0.0157, 0.2962, 0.8065], ["V", "1a", 0.2944, 0.7122, 0.2227], ["V", "1a", 0.4791, 0.0915, 0.5987], ["V", "1a", 0.6553, 0.5205, 0.0237], ["V", "1a", 0.8268, 0.8875, 0.3951], ["Se", "1a", 0.0198, 0.6236, 0.9359], ["Se", "1a", 0.0986, 0.988, 0.6798], ["Se", "1a", 0.2056, 0.0111, 0.326], ["Se", "1a", 0.2931, 0.3833, 0.0882], ["Se", "1a", 0.4066, 0.4064, 0.7291], ["Se", "1a", 0.5094, 0.7723, 0.5035], ["Se", "1a", 0.6115, 0.8306, 0.1153], ["Se", "1a", 0.6852, 0.182, 0.8974], ["Se", "1a", 0.8164, 0.22, 0.5138], ["Se", "1a", 0.9134, 0.5864, 0.2944]], "relaxed_in": "r²SCAN", "before_relaxation": {"source": "a calculated one from the Alexandria database", "space_group": "P1", "cell": {"a": 6.227, "b": 8.459, "c": 9.01, "alpha": 114.67, "beta": 96.73, "gamma": 103.06}, "sites": [["Na", "1a", 0, 0, 0], ["Na", "1a", 0.1399, 0.6214, 0.6352], ["Na", "1a", 0.5144, 0.3722, 0.3863], ["V", "1a", 0.0126, 0.2951, 0.8082], ["V", "1a", 0.3019, 0.7129, 0.2254], ["V", "1a", 0.4813, 0.0882, 0.5976], ["V", "1a", 0.6599, 0.5193, 0.0245], ["V", "1a", 0.8258, 0.8857, 0.396], ["Se", "1a", 0.0227, 0.6238, 0.9401], ["Se", "1a", 0.102, 0.9897, 0.6799], ["Se", "1a", 0.2034, 0.0085, 0.328], ["Se", "1a", 0.2938, 0.3843, 0.0881], ["Se", "1a", 0.4075, 0.4028, 0.731], ["Se", "1a", 0.5131, 0.7701, 0.5063], ["Se", "1a", 0.6119, 0.8307, 0.1164], ["Se", "1a", 0.6821, 0.1808, 0.8984], ["Se", "1a", 0.8188, 0.2192, 0.5155], ["Se", "1a", 0.9199, 0.5885, 0.2958]]}}, "notes_on_the_results": {"notes": ["Through its 6 Se, Na1 shares a face with 1 V, edges with 2 Na and 3 V, and corners with 9 V. Through their 6 Se, Na2 and Na3 each share a face with 1 V, edges with 3 Na and 3 V, and corners with 9 V. Through its 6 Se, each V shares faces with 0 to 2 Na, edges with 0 to 3 Na and 6 V, and corners with 5 to 6 Na.", "Another structure of this formula, one from the Materials Project in space group P1 too but with its atoms arranged differently, lies 8 meV per atom above the crystal.", "The relaxed crystal is itself among the listed phases, one from Alexandria.", "The magnetic order is undecided, since the lowest states are too close to rank with confidence.", "The band gap runs from the top of the valence bands at the zone-boundary point k = (0, 0.5, −0.5) in the minority spin to the bottom of the conduction bands at the zone-boundary point k = (0.5, 0, 0) in the other. The least direct gap within one spin lies at the zone-boundary point k = (0.5, −0.5, 0.5). Here k is in the reciprocal axes of the conventional cell.", "Calculated moments can open a gap as narrow as this crystal's in one that is really a metal, as r²SCAN's do in TaSe₂, though a real gap may also be wider."]}, "run_times": {"relaxation_and_ground_state": ["The learned potential PET-OMat, first guess at the structure, which DFT may not use (18 atoms): 12 s on 4 vCPUs (AMD EPYC).", "r²SCAN single point, 55 runs: from 6 s (18 atoms, 48 k-points, light settings) to 4.0 min (72 atoms, 24 k-points, spin-polarised) on 16 vCPUs, summing to 35 min.", "r²SCAN relaxation, 4 runs (spin-polarised): from 63 s (18 atoms, 96 k-points, 6 steps) to 7.4 min (36 atoms, 30 k-points, 7 steps) on 16 vCPUs, summing to 13 min.", "r²SCAN single point with band energies, 2 runs (18 atoms, 96 k-points, spin-polarised): 47 s (bands at 51 k-points) and 84 s (bands at 199 k-points) on 16 vCPUs (AMD EPYC).", "Together these used 13 vCPU-hours."]}}